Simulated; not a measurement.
{"formula": "MgNiSn4", "space_group": "I4/mcm", "property": "relaxed structure and formation energy", "method": {"name": "r²SCAN", "program": "dft", "known_error": "On alloys and other crystals with few anions or none in our tests, it missed measured formation enthalpies by 0.05 eV per atom and volumes by 1.5% on average. Its competing phases and elements may have used any of our builds. Put on one zero, their energies agreed within 0.13 meV per atom in nine of ten, but about one magnetic run in fifty ended in another state."}, "notes": ["A learned potential took the relaxation's first steps, and DFT finished it. No distortion of lower symmetry was looked for, except any that an order of spins or orbitals brings, so the crystal may be unstable against one.", "The values with spin–orbit coupling rest on a further run, with no atom moved. All the others leave it out.", "The hull is built from a list of measured and predicted phases of these elements, in the same method. Most of those were relaxed by a learned potential and then loosely by DFT, which in a few left the potential's cell as it was.", "In our tests the cohesive energies of 22 transition metals missed by 0.4 eV per atom on average, and a compound carries its elements' errors in proportion.", "The states at the Fermi level are averaged over about 0.1 eV.", "The formation energy is relative to hcp Mg, ferromagnetic fcc Ni and grey Sn.", "Our list of phases has no other structure of this formula, so none was compared.", "r²SCAN puts grey tin, the reference for Sn, about 0.1 eV per atom too far below white tin, the metal (against the real difference in Mehl et al., arXiv:2010.07168). So a metal's formation energy can be about 0.1 eV too high for each Sn atom, as our fit to measured intermetallics also finds, with a wide scatter. That changes its energy above the hull only where elemental Sn is a competing phase."], "values": {"formation_energy_eV_per_atom": 0.005, "energy_above_hull_meV_per_atom": 142, "cohesive_energy_eV_per_atom": 3.23, "band_gap_eV": 0.0, "states_at_fermi_level_per_eV_per_atom": 0.36, "unenhanced_sommerfeld_coefficient_mJ_per_K2_per_mol_of_atoms": 0.84, "density_g_per_cm3": 6.88, "volume_Å3_per_atom": 22.44, "magnetic_order": "none", "formation_energy_with_spin_orbit_eV_per_atom": 0.009, "band_gap_with_spin_orbit_eV": 0.0, "states_at_fermi_level_with_spin_orbit_per_eV_per_atom": 0.36, "dimensions_of_bonding": 3, "is_polar": false, "nearest_neighbours_Å": {"Ni–Sn": 2.78, "Mg–Sn": 3.06}, "neighbours": {"Mg": "8 Sn at 3.06 Å and 2 Ni at 3.14 Å", "Ni": "8 Sn at 2.78 Å and 2 Mg at 3.14 Å", "Sn": "2 Ni at 2.78 Å, 8 Sn at 3.01 to 3.47 Å and 2 Mg at 3.06 Å"}, "lowest_mixture_of_other_formulas": [{"formula": "MgNiSn", "space_group": "Pnma", "share_of_atoms": 0.5, "formation_energy_eV_per_atom": -0.274, "structure_is_from": "Alexandria"}, {"formula": "Sn", "share_of_atoms": 0.5}], "energy_above_that_mixture_meV_per_atom": 142}, "structure": {"cell": {"a": 6.547, "c": 12.565}, "sites": [["Mg", "4c", 0, 0, 0], ["Ni", "4a", 0, 0, 0.25], ["Sn", "16l", 0.1627, 0.6627, 0.1456]], "relaxed_in": "r²SCAN", "before_relaxation": {"source": "a calculated one from the Alexandria database", "space_group": "I4/mcm", "cell": {"a": 6.686, "c": 12.337}, "sites": [["Mg", "4c", 0, 0, 0], ["Ni", "4a", 0, 0, 0.25], ["Sn", "16l", 0.161, 0.661, 0.144]]}}, "notes_on_the_results": {"notes": ["No lower state came from starting with parallel or opposed spins."]}, "run_times": {"relaxation_and_ground_state": ["The learned potential PET-OMat, first guess at the structure, which DFT may not use (12 atoms): 6 s on 4 vCPUs (AMD EPYC).", "r²SCAN single point, 8 runs (12 atoms): from 9 s (128 k-points, light settings) to 28 s (392 k-points) on 4 vCPUs, summing to 2.4 min.", "r²SCAN single point, 4 runs (24 atoms, 64 k-points, spin-polarised, light settings): 11 to 14 s each on 16 vCPUs (AMD EPYC), summing to 51 s.", "r²SCAN relaxation (12 atoms, 147 k-points, 7 steps): 9 s on 16 vCPUs (AMD EPYC).", "r²SCAN single point with band energies (12 atoms, 200 k-points, bands at 90 k-points): 9 s on 16 vCPUs (AMD EPYC).", "r²SCAN single point with density of states (12 atoms, 75 k-points, 600-point k-mesh for the density of states): 18 s on 4 vCPUs (AMD EPYC).", "r²SCAN+SOC single point with density of states (12 atoms, 75 k-points, 600-point k-mesh for the density of states): 43 s on 16 vCPUs (Intel Xeon).", "Together these used 41 vCPU-minutes."]}}